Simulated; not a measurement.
{"step": "CH3NH2* → CH3* + NH2*", "face": "tetragonal MoSi₂(110)", "about": "Part of a network of reactions for the thermal atomic layer deposition of MoSi2 on itself. The slab was cut from the crystal at rev-vdW-DF2's lattice (a = 3.215, c = 7.867 Å), and is 6.8 Å thick, with its lowest 50% of atoms held and Mo and Si outermost. In rev-vdW-DF2 its surface energy is 8% above that of the lowest face that was tried, (112), at chemical potentials midway between those of the film's equilibria with its two neighbouring solids. In rev-vdW-DF2's tests of this slab with Cl, CO and an adatom, a finer k-mesh than the energies' moved an energy of adsorption by up to 0.005 eV (0.2%), a wider cell (where the site was the same) by 0.007 eV (0.3%), and more held layers by 0.04 eV (2.1%), where the percentages are of those energies' mean size. The film is taken to be this form of the crystal, though it may grow in another, or be amorphous.", "method": "Plane-wave PAW DFT in our DFT code. rev-vdW-DF2 made the structures and vibrations, from starts that learned potentials proposed, and r²SCAN+rVV10, optB88-vdW and RPBE are single points on those structures. optB88-vdW is close kin to rev-vdW-DF2, so their agreement shows little, and RPBE has no dispersion, so it binds large fragments too weakly. A star marks what is adsorbed. Each fragment is alone in its cell on a clean face, where a film that grows is crowded and rough. Energies are electronic, with no zero-point energy unless they say so. The slab is Mo28Si56, with its lowest 42 atoms held, in a cell of 1.25 nm² by 25 Å, with a dipole correction. Its k-mesh is 2×2 shifted for structures and 3×3 for energies, which are extrapolated from a Gaussian smearing of 0.2 eV. Each energy had a search for lower electronic states. rev-vdW-DF2's also tested for a magnet, and the other methods have spin only where it found one. Wavenumbers are with the slab held still, so by the reduced mass the stretch of a bond to one of its atoms is too low, by up to about half where that atom is much the lighter. Reactants and products are each at their lowest found, and apart, from runs that aren't among those timed here. Free molecules and solids were relaxed in rev-vdW-DF2 too, in cells and meshes of their own, and each method has one cutoff for them and the slab. Atoms count as bonded within 1.22 times the sum of their covalent radii plus 0.1 Å, and hollows of different stacking aren't told apart.", "search": "The learned potential PET-MAD began 18 scans and 40 guesses with the bonds half made, and refined the lowest, which it also tried at 24 other places. Another learned potential climbed from 32 copies of the lowest tops. DFT tried 4 of the lowest paths, and a lower one may exist. Moves between sites and conformers are taken to be faster than the step. One calculator jumped between all these structures, which is the likely cause of any warning on its trajectory's energy.", "known_errors": ["Against 15 barriers of small molecules on Ru, Rh, Ir and NiAl, derived from measurements (three are those of functionals that match molecular beams, one of them RPBE), the mean absolute error was 0.41 eV (46% of the mean size) in rev-vdW-DF2, 0.50 (55%) in r²SCAN+rVV10, 0.35 (39%) in optB88-vdW and 0.16 (18%) in RPBE. On average rev-vdW-DF2 put the 7 from the gas 0.56 eV (77%) too low, the 5 splittings on the surface 0.29 eV (31%) too low and the 3 recombinations 0.28 eV (22%) too high. In rev-vdW-DF2, 29 differences between them of over 0.2 eV (0.87 on average) were 58% off, and 86% had the right sign. So rev-vdW-DF2 missed our pass mark (0.2 eV and 25%, with differences under 50% off and 85% right in sign). RPBE met it. Trends between faces are barely tested. No measured case had a halogen, a precursor or a large ligand, or was on Mo or a silicide.", "A random 162 steps were searched again on PET-MAD alone, about three times as hard and from another seed. In rev-vdW-DF2 its top was over 0.1 eV lower (about 14% of a typical barrier) in 24, and that much higher in 11. Only 10 of the lower ones were converged saddles that lead to the products, and those were at most 0.5 eV lower.", "As a test of the program alone, VASP made r²SCAN+rVV10 single points on the same structures for 1099 steps of smaller fragments without spin. Its barriers differed from our DFT code's by a mean 0.004 eV (0.6% of their mean size), and by at most 0.03."], "outcome": "The top is a saddle that was converged on DFT's forces, with a negative curvature along its mode. DFT relaxations from its two sides gave the structures before and after it. Those could stop at 0.05 eV/Å, so either may be a shelf and no true minimum.", "top_above_the_reactants_eV": {"rev-vdW-DF2": 2.27, "r²SCAN+rVV10": 2.48, "optB88-vdW": 2.28, "RPBE": 2.4, "range": "0.21 eV, 9% of their mean size (0.21 eV without RPBE)"}, "top_above_the_free_molecule_eV": {"rev-vdW-DF2": 0.9, "r²SCAN+rVV10": 1.05, "optB88-vdW": 0.9, "RPBE": 1.71, "range": "0.81 eV, 71% of their mean size (0.15 eV without RPBE)", "signs": "agree"}, "reaction_energy_eV": {"rev-vdW-DF2": -0.15, "r²SCAN+rVV10": -0.19, "optB88-vdW": -0.15, "RPBE": 0.06, "range": "0.25 eV, 182% of their mean size (0.04 eV without RPBE)", "signs": "differ, but only by RPBE's"}, "rates": {"about": "By transition-state theory, at kT/h over the highest in free energy of the top and the two sides, with no tunnelling, diffusion or count of equivalent paths. Where two fragments meet, a constant is per site, and is to be multiplied by both coverages. The adsorbate's atoms vibrate harmonically on a rigid slab, with imaginary modes and those under 50 cm⁻¹ raised to that, which understates the entropy of what is loosely bound.", "°C": [200, 300, 400], "forward": {"rev-vdW-DF2_zero_point_change_to_the_top_eV": -0.15, "rev-vdW-DF2_prefactor_over_the_top_at_300_°C_per_s": "6.9e+12", "log10_rate_constant_per_s": {"rev-vdW-DF2": [-9.9, -5.9, -3.0], "r²SCAN+rVV10": [-12.1, -7.7, -4.5], "optB88-vdW": [-10.0, -5.9, -3.0], "RPBE": [-11.3, -7.0, -4.0], "range": [2.2, 1.8, 1.5], "range_without_RPBE": [2.2, 1.8, 1.5]}}, "backward": {"rev-vdW-DF2_zero_point_change_to_the_top_eV": -0.01, "rev-vdW-DF2_prefactor_over_the_top_at_300_°C_per_s": "9.9e+13", "log10_rate_constant_per_s": {"rev-vdW-DF2": [-11.8, -7.2, -4.0], "r²SCAN+rVV10": [-14.3, -9.3, -5.8], "optB88-vdW": [-11.9, -7.3, -4.0], "RPBE": [-10.8, -6.4, -3.3], "range": [3.5, 2.9, 2.5], "range_without_RPBE": [2.5, 2.1, 1.8]}}, "from_the_gas": {"about": "Of an ideal gas that is trapped at every collision, and then either leaves or takes this step, on 15 sites a nm².", "collisions_per_site_and_s_at_10_Pa": [14000.0, 13000.0, 12000.0], "log10_chance_per_collision": {"rev-vdW-DF2": [-12.9, -11.2, -9.9], "r²SCAN+rVV10": [-14.5, -12.5, -11.0], "optB88-vdW": [-12.9, -11.2, -9.9], "RPBE": [-21.5, -18.2, -15.9], "range": [8.6, 7.0, 6.0], "range_without_RPBE": [1.6, 1.3, 1.1]}}}, "in_rev-vdW-DF2": {"apart": {"CH3NH2*": "N to 1 Mo", "CH3*": "C to 1 Mo and 1 Si; H to 1 Mo", "NH2*": "N to 1 Mo and 1 Si"}, "along_the_path": {"before": {"eV_against_the_top_on_the_structures_mesh": -2.29, "parting_C1–N5_Å": 1.48, "bonded": "N to 1 Mo"}, "top": {"eV_against_the_top_on_the_structures_mesh": 0.0, "parting_C1–N5_Å": 1.98, "bonded": "N to 1 Mo and 1 Si"}, "after": {"eV_against_the_top_on_the_structures_mesh": -1.93, "parting_C1–N5_Å": 2.79, "bonded": "C to 1 Mo; N to 1 Mo and 1 Si"}}, "at_the_top": {"bonds_to_the_slab_Å": {"N5–Si(s)": [2.11], "N5–Mo(s)": [2.35]}, "own_bonds_Å": {"C1–H2": 1.09, "C1–H3": 1.09, "C1–H4": 1.09, "N5–H6": 1.03, "N5–H7": 1.03}, "bader_charge_e": -0.3, "bader_charges_e": {"C1": -0.06, "H2": 0.03, "H3": 0.04, "H4": 0.04, "N5": -1.1, "H6": 0.37, "H7": 0.37}, "work_function_eV": {"clean": 4.45, "with_it": 3.87}, "d_band_centre_of_the_bonded_atoms_when_clean_eV": -0.11, "largest_move_of_a_slab_atom_Å": 0.17, "wavenumbers_cm-1": "724i 81 95 145 201 219 341 628 640 796 939 947 1097 1361 1379 1475 2975 3090 3137 3276 3387", "structure_Å": "C1 0.00 0.00 2.71; H2 0.40 0.61 3.53; H3 -0.22 -1.04 2.98; H4 -0.83 0.51 2.21; N5 1.78 -0.21 1.86; H6 2.22 0.56 2.37; H7 1.95 -1.09 2.37; Si(s) 3.00 -0.44 0.16; Mo(s) 0.38 0.07 0.00"}}, "notes": ["No barrier was sought between the gas and its adsorbed state."], "run_times": ["a search for a fragment's poses with the learned potential PET-MAD (91 atoms): 139 s on 16 vCPUs (AMD EPYC).", "a search for a step's saddles with the learned potential PET-MAD (91 atoms): 1,590 s on 16 vCPUs (Intel Xeon).", "rev-vdW-DF2 search for a saddle and its ends in our DFT code, with the learned potential PET-MAD choosing the steps, 2 runs (91 atoms): 591 to 994 s each on 16 vCPUs (AMD EPYC, Intel Xeon).", "rev-vdW-DF2 relaxation of a slab in our DFT code (84 atoms): 23 s on 16 vCPUs (AMD EPYC).", "rev-vdW-DF2 single point on a slab in our DFT code, with a search for lower electronic states, 3 runs (84 to 91 atoms): 23 to 313 s each on 16 vCPUs (AMD EPYC).", "r²SCAN+rVV10 single point on a slab in our DFT code, with a search for lower electronic states, 2 runs (84 to 91 atoms): 89 to 134 s each on 16 vCPUs (AMD EPYC).", "optB88-vdW single point on a slab in our DFT code, with a search for lower electronic states, 2 runs (84 to 91 atoms): 34 to 63 s each on 16 vCPUs (AMD EPYC).", "RPBE single point on a slab in our DFT code, with a search for lower electronic states, 2 runs (84 to 91 atoms): 37 to 77 s each on 16 vCPUs (AMD EPYC).", "searches for saddles and their ends with a learned potential, and not DFT (91 atoms): 22 s on one shared H100.", "rev-vdW-DF2 force constants of an adsorbate by finite differences in our DFT code, 2 runs (91 atoms): 227 to 374 s each on 16 vCPUs (AMD EPYC)."]}